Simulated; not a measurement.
{"formula": "WNiPt3", "space_group": "C2/c", "property": "electric field gradients and quadrupole couplings", "method": {"name": "r²SCAN", "program": "our DFT code", "known_error": "These runs use's own PAW data, which differ from the ground state's."}, "notes": ["The gradients are for atoms at rest. Vzz is the tensor's principal value of largest size. A coupling is the size of eQVzz/h, for the isotope's tabulated quadrupole moment Q (Stone, IAEA, INDC(NDS)-0833, 2021). A site's number counts its element's sites in the structure's order.", "Spin–orbit coupling is left out, which can move the gradients at and beside W and Pt. In our tests it moved some heavy elements' by next to nothing, and Bi's in Bi₂Se₃ by over half."], "caution": "Some of these results are doubtful; see the notes after them.", "values": {"sites": {"W": {"Vzz_1e21_V_per_m2": 9.58, "asymmetry": 0.1}, "Ni": {"Vzz_1e21_V_per_m2": 3.05, "asymmetry": 0.74, "isotope": "61Ni", "quadrupole_coupling_size_MHz": 12.0, "highest_NQR_line_MHz": 6.5}, "Pt1": {"Vzz_1e21_V_per_m2": 4.89, "asymmetry": 0.18, "Vzz_axis": "at 38° to its shortest bond (to W)"}, "Pt2": {"Vzz_1e21_V_per_m2": -3.14, "asymmetry": 0.79, "Vzz_axis": "along b (towards a neighbouring Pt)"}, "Pt3": {"Vzz_1e21_V_per_m2": 5.59, "asymmetry": 0.03, "Vzz_axis": "at 34° to its shortest bond (to W)"}}}, "structure": {"cell": {"a": 4.704, "b": 13.81, "c": 4.689, "beta": 109.26}, "sites": [["W", "4e", 0, 0.1489, 0.25], ["Ni", "4e", 0, 0.3464, 0.25], ["Pt", "4e", 0, 0.5563, 0.25], ["Pt", "4e", 0, 0.7509, 0.25], ["Pt", "4e", 0, 0.9467, 0.25]], "relaxed_in": "r²SCAN", "starting_structure": "a calculated one from the Alexandria database"}, "ground_state": {"method": "r²SCAN", "program": "our DFT code", "energy_above_hull_meV_per_atom": 30, "magnetic_order": "none"}, "notes_on_the_results": {"notes": ["By Löwdin's projections in our DFT code, Pt1's d orbitals hold 8.93 electrons, and dxy + dx²−y² − (dxz + dyz)/2 − dz² is +0.07, with z along the axis of Vzz; Pt2's d orbitals hold 8.87 electrons, and dxy + dx²−y² − (dxz + dyz)/2 − dz² is −0.02, with z along the axis of Vzz; Pt3's d orbitals hold 8.91 electrons, and dxy + dx²−y² − (dxz + dyz)/2 − dz² is +0.02, with z along the axis of Vzz. These counts move charge from anions to cations, so they compare only between sites with like neighbours, and to about 0.03 electron. A positive imbalance makes Vzz more positive, but uneven p orbitals, which aren't counted, often outweigh it.", "The gradient at Pt1, Pt2 and Pt3 is what is left of large parts that cancel.", "The gradient at Ni is less sure than the known error says. In our repeats of gradients over 0.3 × 10²¹ V/m² that passed our other checks, our DFT code's and VASP's sizes differed by over a quarter at 17 of 48 sites of Ni, against 4% of the sites of most other elements.", "At W and Ni, a coarser mesh of k-points may change the gradient by up to a quarter, or by 0.04 × 10²¹ V/m² where it is small.", "We haven't compared a gradient at W, Pt1, Pt2 and Pt3 with measurement, so the known error doesn't cover it."]}, "run_times": {"this_property": ["Our DFT code, r²SCAN single point with electric field gradients (10 atoms, 2,700 k-points): 1.8 min on 16 vCPUs (Intel Xeon).", "Our DFT code, r²SCAN single point with electric field gradients on a coarser k-mesh as a check (10 atoms, 1,512 k-points): 83 s on 16 vCPUs (Intel Xeon).", "Our DFT code, r²SCAN single point (10 atoms, 675 k-points): 21 s on 16 vCPUs (AMD EPYC).", "Together these used 57 vCPU-minutes."]}}